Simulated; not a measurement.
{"formula": "Ir2ZnIn", "space_group": "Fm-3m", "property": "orbital make-up of the electronic states", "method": {"name": "r²SCAN, with Löwdin's projections of the states", "program": "our DFT code", "known_error": "In our tests on 61 crystals, our DFT code and VASP agreed within 0.05 eV on a centre and 1 point on a share nine times in ten, but another choice of orbitals often changes a share by 10 to 60% of itself, and typically moves a centre by 0.1 eV, or by 0.3 for an early metal's d and 0.7 for a metal's p."}, "notes": ["Our DFT code projects the states on free atoms' orbitals, made orthogonal by Löwdin's method, and our own script averages over energy, so counts and shares are approximate.", "A shell's centre is the mean energy of the middle 80% of its filled states, over all its element's atoms, and its marks are the means around their 10% and 90% points. Its count includes its share of the bonds, so a formally empty shell has one too.", "In our tests against measurement (in arXiv:1505.05245 and arXiv:2007.11150), r²SCAN put the d states of Zn and Cd 1.6 to 3.2 eV too high.", "Energies are from the Fermi level, and states are counted down to −12 eV, or −17 for Zn 3d, In 5s and In 5p. A shell may have gaps between its marks, so its centre is a mean and needn't be a level. Weight in a distant band can pull a mark far out, and the centre too.", "Densities of states are of both spins, and are converged to about 5%, except beside narrow peaks and in dips. Those at the Fermi level are averaged over about 0.1 eV, so beside a steep edge they take in its tail.", "The rest of the states lies in shells that aren't named, such as most elements' outer s, or in no orbital, as between the atoms. Most metals' empty p shells aren't projected on, so their neighbours' counts and shares take in part of that weight.", "These states are calculated without spin–orbit coupling, which would split In 5p and Ir 5d."], "values": {"filled_shells": {"Ir 5d": {"electrons_per_atom": 8.3, "centre_eV": -2.4, "lower_mark_eV": -5.0, "upper_mark_eV": -0.8}, "Zn 3d": {"electrons_per_atom": 10.0, "centre_eV": -7.01, "lower_mark_eV": -7.3, "upper_mark_eV": -6.1}, "In 5s": {"electrons_per_atom": 1.2, "centre_eV": -7.01, "lower_mark_eV": -9.3, "upper_mark_eV": -3.2}, "In 5p": {"electrons_per_atom": 2.4, "centre_eV": -4.35, "lower_mark_eV": -7.7, "upper_mark_eV": -1.5}}, "states_at_the_fermi_level_per_eV_per_atom": 0.25, "mean_states_per_eV_per_atom_in_ranges_from_the_fermi_level": {"−1.5 to 0 eV": 0.95, "−0.3 to 0 eV": 0.28, "0 to 0.3 eV": 0.23, "0 to 1.5 eV": 0.31}, "shares_at_the_fermi_level_percent": {"Ir 5d": 70, "In 5p": 13, "In 5s": 2, "Zn 3d": 1, "the rest": 13}, "states_at_the_fermi_level_per_eV_per_atom_of_its_element": {"Ir 5d": 0.35, "Zn 3d": 0.013, "In 5s": 0.022, "In 5p": 0.13}}, "structure": {"cell": {"a": 6.24}, "sites": [["Ir", "8c", 0.25, 0.25, 0.25], ["Zn", "4a", 0, 0, 0], ["In", "4b", 0.5, 0.5, 0.5]], "relaxed_in": "r²SCAN", "starting_structure": "a calculated one from the Alexandria database"}, "ground_state": {"method": "r²SCAN", "program": "our DFT code", "energy_above_hull_meV_per_atom": 64, "magnetic_order": "none"}, "notes_on_the_results": {"notes": ["Within 1.5 eV of the Fermi level the density of states, per eV and atom and averaged over about 0.1 eV, is highest (1.74) at −1.05 eV. It stays above half of that from −2.53 to −0.63 eV, which reaches beyond those 1.5 eV. Within 1.5 eV of the Fermi level it is lowest (0.14) at +0.80 eV."]}, "run_times": {"this_property": ["Our DFT code, r²SCAN single point with density of states (4 atoms, 10×10×10 k-mesh, 18×18×18 k-mesh for the density of states): 8 s on 4 vCPUs (AMD EPYC)."]}}